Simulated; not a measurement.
{"formula": "Sr2YbRuO6", "space_group": "P2_1/c", "property": "effective masses", "method": {"name": "r²SCAN without spin–orbit coupling or phonons, as the bare bands' conductivity masses, averaged over each edge's carriers at 300 K", "program": "The DFT code and BoltzTraP2 26.3.1"}, "notes": ["A carrier's mass is the harmonic mean over directions.", "The distance to the next band is the least at one k-point, among the states within 0.1 eV of the edge.", "Spin–orbit coupling on its heavy atoms can change the masses markedly.", "The moments are held in their order, which a real crystal may have lost at 300 K. Another order, even of nearly the same energy, can halve or double a heavy mass.", "Values are capped at 50 mₑ. A heavier mass is only rough, and the interpolation's noise can make it far too light.", "The remaining notes are on the crystal's structure and ground state.", "r²SCAN binds trivalent Yb too weakly, by about 0.6 eV for each Yb atom beyond its usual error, and divalent YbCl₂ by 0.4, in our tests against measurement. It also puts Yb's filled 4f levels too high, which narrows the gap of a compound of divalent Yb or closes it.", "Beside the open 4f shell of trivalent Ce, Eu or Yb, the gap in r²SCAN usually opens at the 4f levels, and was 4 to 8 times too narrow in our tests on five oxides.", "With spin–orbit coupling a gap in r²SCAN is usually too narrow, so it needn't be nearer the real one than the gap without.", "The magnetic orders were compared without spin–orbit coupling, which is strong on Ru, and can change which is lowest.", "r²SCAN can choose the wrong magnetic order, or give one to a crystal that really has none."], "caution": "Some of these results are doubtful; see the notes after them.", "values": {"electron_mass_mₑ": 20, "electron_masses_by_direction_mₑ": {"along a": 13, "along b": 15, "normal to the ab plane": "over 50"}, "electron_density_of_states_mass_mₑ": 17, "effective_density_of_conduction_states_at_300_K_per_cm3": 1.8e+21, "distance_to_the_next_conduction_band_of_its_spin_eV": 0.0, "hole_mass_mₑ": 14, "hole_masses_by_direction_mₑ": {"at 10° from the normal to the ab plane": 8.3, "at 10° from a": 21, "along b": 22}, "hole_density_of_states_mass_mₑ": 18, "effective_density_of_valence_states_at_300_K_per_cm3": 2e+21, "distance_to_the_next_valence_band_of_its_spin_eV": 0.0}, "structure": {"cell": {"a": 5.742, "b": 5.745, "c": 9.918, "beta": 125.07}, "sites": [["Sr", "4e", 0.2569, 0.029, 0.7509], ["Yb", "2a", 0, 0, 0], ["Ru", "2d", 0.5, 0, 0.5], ["O", "4e", 0.1976, 0.0143, 0.2645], ["O", "4e", 0.2673, 0.7052, 0.0342], ["O", "4e", 0.3343, 0.2307, 0.0365]], "relaxed_in": "r²SCAN", "starting_structure": "a calculated one from the Materials Project"}, "ground_state": {"method": "r²SCAN", "program": "dft", "energy_above_hull_meV_per_atom": 0, "magnetic_order": "antiferromagnetic"}, "notes_on_the_results": {"notes": ["Electrons: 13.3 mₑ along a, 14.6 along b and 250 normal to the ab plane, with a harmonic mean of 20.3. Their density-of-states mass, with all bands and valleys, is 17.3 mₑ. At the edge's own wavevector, the next band of its spin lies 0.10 eV higher. Among the states within 0.1 eV of the edge, that vertical distance falls to zero.", "The gap of these bands, 0.79 eV, is well under HSE06's, 2.74, so their edges may be other states than the real ones, or have other shapes.", "The magnetic cell is twice as large as the crystal's primitive cell. That folds the bands, so the next band can be the same one, brought from another wavevector.", "The remaining notes are on the crystal's structure and ground state.", "The ground state's band edges weren't searched for again with spin–orbit coupling, so its gap with that may be too wide."], "on_the_method": {"known_error": "We have no test on magnets or on bands as narrow as its electrons' and holes', whose masses depend strongly on the functional, and whose real carriers often hop as small polarons."}}, "run_times": {"this_property": ["r²SCAN single point with band energies, 8 runs (40 atoms, 75 k-points, spin-polarised): from 4.0 min (bands at 1 k-point) to 14 min (bands at 160 k-points) on 16 vCPUs (AMD EPYC), summing to 80 min.", "BoltzTraP2, band interpolation and Boltzmann transport (40 atoms, 22 bands, 262 irreducible k-points): 7 s on 4 vCPUs (Intel Xeon).", "Together these used 21 vCPU-hours."]}}